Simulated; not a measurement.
{"formula": "C9H7ClN2", "space_group": "P-1", "property": "refractive index and optical absorption", "method": {"name": "r²SCAN+rVV10 by independent particles, moved to HSE06's gap, without excitons, local fields, phonons or spin–orbit coupling", "program": "dft", "known_error": "In our tests on three crystals of molecules or rare-gas atoms the refractive index was 6 to 9% too high, partly because their relaxed cells are denser than the measured ones."}, "notes": ["Local fields, which are strong in a molecule or a molecular ion, would lower the index most along its bonds, and can halve the birefringence.", "The onsets rest on HSE06's gap, which is too narrow in such crystals, and leave out excitons, which lower a real edge and so take back much of that error, or reverse it. In our two tests, that gap lay 0.3 and 0.4 eV above the measured edge of absorption.", "Coordinates of k are in the reciprocal axes of the conventional cell.", "The remaining notes are on the crystal's structure and ground state.", "In a crystal of molecules, the gap in r²SCAN+rVV10 was typically 35 to 45% narrower than by G₀W₀ in our tests."], "structure": {"cell": {"a": 6.799, "b": 7.176, "c": 9.3, "alpha": 69.71, "beta": 72.29, "gamma": 64.98}, "sites": [["C", "2i", 0.0316, 0.2299, 0.1022], ["C", "2i", 0.058, 0.2579, 0.8055], ["C", "2i", 0.0813, 0.2721, 0.6468], ["C", "2i", 0.1591, 0.7423, 0.9501], ["C", "2i", 0.2422, 0.2348, 0.8612], ["C", "2i", 0.2797, 0.2657, 0.5479], ["C", "2i", 0.3762, 0.7236, 0.844], ["C", "2i", 0.4447, 0.2267, 0.7585], ["C", "2i", 0.4616, 0.2428, 0.6038], ["H", "2i", 0.0607, 0.7091, 0.3943], ["H", "2i", 0.2964, 0.2784, 0.4256], ["H", "2i", 0.3581, 0.8527, 0.7377], ["H", "2i", 0.3836, 0.7629, 0.4768], ["H", "2i", 0.4452, 0.5746, 0.8085], ["H", "2i", 0.4175, 0.7922, 0.1953], ["H", "2i", 0.4911, 0.7264, 0.9025], ["N", "2i", 0.1398, 0.7309, 0.0977], ["N", "2i", 0.2221, 0.2201, 0.0145], ["Cl", "2i", 0.009, 0.2051, 0.2999]], "relaxed_in": "r²SCAN+rVV10", "starting_structure": "a measured one from the Crystallography Open Database"}, "values": {"refractive_index_at_long_wavelengths": 1.9, "electronic_permittivity": 3.62, "refractive_index_at_589_nm": 1.98, "refractive_index_at_589_nm_by_polarisation": {"nearly perpendicular to the ac plane": 1.56, "at 15° from a": 1.95, "at 32° from c": 2.36}, "birefringence_at_long_wavelengths": 0.672, "birefringence_at_589_nm": 0.799, "abbe_number": 14, "onset_of_direct_absorption_at_1_per_μm_eV": 3.75, "onset_above_band_gap_eV": 0.04, "onset_of_direct_absorption_at_10_per_μm_eV": 3.91, "direct_absorption_at_589_nm_per_μm": 0, "efficiency_of_an_ideal_solar_cell_0.5_μm_thick_by_direct_absorption_percent": 0.4}, "ground_state": {"method": "r²SCAN+rVV10", "program": "dft", "energy_above_hull_meV_per_atom": 274, "magnetic_order": "none"}, "notes_on_the_results": {"notes": ["Every transition is moved up by 0.78 eV, which makes the least direct gap 3.74 eV, as in HSE06. The band gap in HSE06 is 3.70 eV, and without phonons nothing is absorbed between the two.", "The transition across r²SCAN+rVV10's least direct gap, at the zone-boundary point k = (0.5, 0.5, 0.5), is weak: its Kane energy 2|p|²/m is 0.14 eV, as a mean over polarisations. The first transition at that point whose mean Kane energy is 1 eV or more lies 0.59 eV higher.", "The polarisations' onsets lie close together: their spread, from where one reaches 1 per μm to where all do, is 0.06 eV.", "Up to 11 eV, the mean ε₂, smoothed by 0.1 eV, has 6 peaks, of which the lowest in energy and the most prominent are 5.9 at 4.3 eV, 5.4 at 5.4 eV, 1.4 at 8.2 eV and 1.9 at 10.0 eV.", "The remaining notes are on the crystal's structure and ground state.", "Its volume ends 6% smaller than in the measured structure from which it began. The calculation leaves out thermal and zero-point expansion."]}, "run_times": {"this_property": ["HSE06 single point with band energies (38 atoms, 36 k-points, bands at 6 k-points): 25 s on 32 vCPUs (Intel Xeon).", "r²SCAN+rVV10 single point with independent-particle optics (38 atoms, 48 k-points, 152 bands, k·p interpolation between the k-points): 25 s on 16 vCPUs (AMD EPYC).", "r²SCAN+rVV10 single point with independent-particle optics (38 atoms, 48 k-points, 1 k-point for the optics, 54 empty bands): 13 s on 16 vCPUs (AMD EPYC).", "Together these used 23 vCPU-minutes."]}}